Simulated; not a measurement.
{"formula": "Sc2Pd2Sn", "space_group": "R-3m", "property": "electric field gradients and quadrupole couplings", "method": {"name": "r²SCAN", "program": "our DFT code", "known_error": "In our tests on 74 crystals, 83 quadrupole couplings of various elements lay typically 10% from the measured ones, and within 25% four times in five, though small ones can be far off."}, "notes": ["The gradients are for atoms at rest. Vzz is the tensor's principal value of largest size. A coupling is the size of eQVzz/h, for the isotope's tabulated quadrupole moment Q (Stone, IAEA, INDC(NDS)-0833, 2021).", "Spin–orbit coupling is left out, which can move the gradients at and beside Sn. In our tests it moved some heavy elements' by next to nothing, and Bi's in Bi₂Se₃ by over half.", "The gradient at Pd is what is left of large parts that cancel. In our repeats of gradients over 0.3 × 10²¹ V/m² that passed our other checks, our DFT code's and VASP's sizes differed by over a quarter at 3 of 36 sites of Pd and 12 of 55 of Pt."], "caution": "Some of these results are doubtful; see the notes after them.", "structure": {"cell": {"a": 4.62, "c": 14.863}, "sites": [["Sc", "6c", 0, 0, 0.2169], ["Pd", "6c", 0, 0, 0.4074], ["Sn", "3a", 0, 0, 0]], "relaxed_in": "r²SCAN", "starting_structure": "a calculated one from the Alexandria database"}, "values": {"sites": {"Sc": {"Vzz_1e21_V_per_m2": 0.61, "asymmetry": 0.0, "Vzz_axis": "along c (towards a neighbouring Pd)", "isotope": "45Sc", "quadrupole_coupling_size_MHz": 3.25, "highest_NQR_line_MHz": 0.696}, "Pd": {"Vzz_1e21_V_per_m2": -4.55, "asymmetry": 0.0, "isotope": "105Pd", "quadrupole_coupling_size_MHz": 72.6, "highest_NQR_line_MHz": 21.8}, "Sn": {"Vzz_1e21_V_per_m2": -4.93, "asymmetry": 0.0}}}, "ground_state": {"method": "r²SCAN", "program": "our DFT code", "energy_above_hull_meV_per_atom": 46, "magnetic_order": "none"}, "notes_on_the_results": {"notes": ["At Pd and Sn, a coarser mesh of k-points may change the gradient by up to a quarter, or by 0.04 × 10²¹ V/m² where it is small.", "The remaining notes are on the crystal's structure and ground state.", "The crystal lies 46 meV per atom above another structure of this formula, one built by analogy with a form of Sc₂Ni₂Sn, in space group P4/mbm."]}, "run_times": {"this_property": ["Our DFT code, r²SCAN single point with electric field gradients (5 atoms, 5,324 k-points): 6 s on 16 vCPUs (AMD EPYC).", "Our DFT code, r²SCAN single point with electric field gradients (5 atoms, 1,960 k-points): 30 s on 4 vCPUs (Intel Xeon).", "Together these used 3.6 vCPU-minutes."]}}